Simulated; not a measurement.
{"formula": "KCuFe(PO4)2", "space_group": "P2_1/c", "property": "electric field gradients and quadrupole couplings", "method": {"name": "r²SCAN+U (U = 3 eV on Cu and 2.5 eV on Fe)", "program": "dft", "known_error": "In our tests on 74 crystals, none a known magnet or with a U, 83 quadrupole couplings lay typically 10% from the measured ones, but small ones can be far off, and in four salts with nearly degenerate d orbitals Fe's Mössbauer splittings were mostly 1.6 to 3 times too large."}, "notes": ["The gradients are for atoms at rest. Vzz is the tensor's principal value of largest size. A coupling is the size of eQVzz/h, for the isotope's tabulated quadrupole moment Q (Stone, IAEA, INDC(NDS)-0833, 2021). A site's number counts its element's sites in the structure's order.", "The gradients are those of the magnetic state, whose order, uneven filling of the orbitals or slight distortion can give a site a gradient or an asymmetry that the structure's symmetry forbids. Where it makes a site's atoms differ, the largest is given. An NQR line leaves out the hyperfine field of that order, which would split it.", "The remaining notes are on the crystal's structure and ground state.", "In our tests on ten oxides and oxychlorides of divalent Cu, the gap in r²SCAN with a U missed measured ones by 0.4 eV on average, and was from 1.0 too narrow to 0.4 too wide.", "r²SCAN+U can choose the wrong magnetic order, or give one to a crystal that really has none.", "Where Cu is beyond divalent, the gap and the moments can be false: r²SCAN with a U gave both to LaCuO₃, whose films are paramagnetic metals (Wang et al., arXiv:2504.07369, 2025)."], "caution": "Some of these results are doubtful; see the notes after them.", "values": {"sites": {"K": {"Vzz_1e21_V_per_m2": 2.37, "asymmetry": 0.99, "isotope": "39K", "quadrupole_coupling_size_MHz": 3.46, "highest_NQR_line_MHz": 1.99}, "Cu": {"Vzz_1e21_V_per_m2": -17.3, "asymmetry": 0.73, "Vzz_axis": "at 85° to its shortest bond (to O)", "isotope": "63Cu", "quadrupole_coupling_size_MHz": 92.1, "highest_NQR_line_MHz": 50.0}, "Fe": {"Vzz_1e21_V_per_m2": 3.15, "asymmetry": 0.18}, "P1": {"Vzz_1e21_V_per_m2": 1.19, "asymmetry": 0.2}, "P2": {"Vzz_1e21_V_per_m2": 2.5, "asymmetry": 0.65}, "O1": {"Vzz_1e21_V_per_m2": 9.28, "asymmetry": 0.3, "isotope": "17O", "quadrupole_coupling_size_MHz": 5.75, "highest_NQR_line_MHz": 1.69}, "O2": {"Vzz_1e21_V_per_m2": 9.21, "asymmetry": 0.21, "isotope": "17O", "quadrupole_coupling_size_MHz": 5.7, "highest_NQR_line_MHz": 1.7}, "O3": {"Vzz_1e21_V_per_m2": 9.37, "asymmetry": 0.28, "isotope": "17O", "quadrupole_coupling_size_MHz": 5.8, "highest_NQR_line_MHz": 1.71}, "O4": {"Vzz_1e21_V_per_m2": 8.67, "asymmetry": 0.73, "isotope": "17O", "quadrupole_coupling_size_MHz": 5.36, "highest_NQR_line_MHz": 1.48}, "O5": {"Vzz_1e21_V_per_m2": 8.44, "asymmetry": 0.72, "isotope": "17O", "quadrupole_coupling_size_MHz": 5.23, "highest_NQR_line_MHz": 1.45}, "O6": {"Vzz_1e21_V_per_m2": 9.1, "asymmetry": 0.16, "isotope": "17O", "quadrupole_coupling_size_MHz": 5.63, "highest_NQR_line_MHz": 1.68}, "O7": {"Vzz_1e21_V_per_m2": -8.23, "asymmetry": 0.94, "isotope": "17O", "quadrupole_coupling_size_MHz": 5.09, "highest_NQR_line_MHz": 1.36}, "O8": {"Vzz_1e21_V_per_m2": -8.85, "asymmetry": 0.78, "isotope": "17O", "quadrupole_coupling_size_MHz": 5.48, "highest_NQR_line_MHz": 1.5}}}, "structure": {"cell": {"a": 7.986, "b": 9.949, "c": 9.1, "beta": 116.27}, "sites": [["K", "4e", 0.1567, 0.1364, 0.0744], ["Cu", "4e", 0.4226, 0.1205, 0.5524], ["Fe", "4e", 0.2289, 0.6255, 0.2432], ["P", "4e", 0.1198, 0.5869, 0.8503], ["P", "4e", 0.4864, 0.1589, 0.8578], ["O", "4e", 0.0309, 0.5141, 0.2544], ["O", "4e", 0.0995, 0.7072, 0.7391], ["O", "4e", 0.1017, 0.6304, 0.0034], ["O", "4e", 0.3138, 0.5218, 0.8969], ["O", "4e", 0.3424, 0.235, 0.8932], ["O", "4e", 0.3447, 0.6145, 0.4892], ["O", "4e", 0.3908, 0.0368, 0.742], ["O", "4e", 0.459, 0.7464, 0.7585]], "relaxed_in": "r²SCAN+U (U = 3 eV on Cu and 2.5 eV on Fe)", "starting_structure": "a measured one from the Crystallography Open Database"}, "ground_state": {"method": "r²SCAN+U", "program": "dft", "energy_above_hull_meV_per_atom": 0, "magnetic_order": "antiferromagnetic"}, "notes_on_the_results": {"notes": ["By Löwdin's projections, Cu's d orbitals hold 9.26 electrons, and dxy + dx²−y² − (dxz + dyz)/2 − dz² is −0.63, with z along the axis of Vzz. These counts move charge from anions to cations, so they compare only between sites with like neighbours, and to about 0.03 electron. A positive imbalance makes Vzz more positive, but uneven p orbitals, which aren't counted, often outweigh it.", "Where the asymmetry is near 1, Vzz's sign and axis say little.", "The remaining notes are on the crystal's structure and ground state.", "The electrons with a U may settle in several states, and this is the lowest that a search found in this cell."]}, "run_times": {"this_property": ["r²SCAN+U single point with electric field gradients (104 atoms, 36 k-points, spin-polarised): 4.8 min on 16 vCPUs (AMD EPYC).", "r²SCAN+U single point (104 atoms, 36 k-points, spin-polarised): 6.0 min on 16 vCPUs (AMD EPYC).", "Together these used 2.9 vCPU-hours."]}}